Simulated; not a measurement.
{"formula": "YZr2Zn6", "space_group": "P6/mmm", "property": "relaxed structure and formation energy", "method": {"name": "r²SCAN", "program": "dft", "known_error": "On alloys and other crystals with few anions or none in our tests, it missed measured formation enthalpies by 0.05 eV per atom and volumes by 1.5% on average. Its competing phases and elements may have used any of our builds. Put on one zero, their energies agreed within 0.13 meV per atom in nine of ten, but about one magnetic run in fifty ended in another state."}, "notes": ["A learned potential took the relaxation's first steps, and DFT finished it. No distortion of lower symmetry was looked for, except any that an order of spins or orbitals brings, so the crystal may be unstable against one.", "The hull is built from a list of measured and predicted phases of these elements, in the same method. Most of those were relaxed by a learned potential and then loosely by DFT, which in a few left the potential's cell as it was.", "In our tests the cohesive energies of 22 transition metals missed by 0.4 eV per atom on average, and a compound carries its elements' errors in proportion.", "The states at the Fermi level are averaged over about 0.1 eV.", "The formation energy is relative to hcp Y (ferromagnetic in r²SCAN, unlike the real metal; the moments lower that metal by about 40 meV per Y atom), ω-Zr (lower in r²SCAN than its usual form) and hcp Zn.", "Our list of phases has no other structure of this formula, so none was compared."], "values": {"formation_energy_eV_per_atom": -0.362, "energy_above_hull_meV_per_atom": 39, "cohesive_energy_eV_per_atom": 3.07, "band_gap_eV": 0.0, "states_at_fermi_level_per_eV_per_atom": 0.47, "unenhanced_sommerfeld_coefficient_mJ_per_K2_per_mol_of_atoms": 1.12, "density_g_per_cm3": 6.86, "volume_Å3_per_atom": 17.85, "magnetic_order": "none", "dimensions_of_bonding": 3, "is_polar": false, "nearest_neighbours_Å": {"Zn–Zn": 2.43, "Zr–Zn": 2.98, "Y–Zn": 3.02}, "neighbours": {"Y": "12 Zn at 3.02 Å and 2 Y at 3.30 Å", "Zr": "12 Zn at 2.98 Å and 2 Zr at 3.30 Å", "Zn": "3 Zn (1 at 2.43 and 2 at 2.53 Å), 4 Zr at 2.98 Å and 2 Y at 3.02 Å"}, "lowest_mixture_of_other_formulas": [{"formula": "ZrZn2", "space_group": "Fd-3m", "share_of_atoms": 0.667, "formation_energy_eV_per_atom": -0.374, "structure_is_from": "the Materials Project"}, {"formula": "YZn2", "space_group": "Imma", "share_of_atoms": 0.333, "formation_energy_eV_per_atom": -0.453, "structure_is_by_analogy": true}], "energy_above_that_mixture_meV_per_atom": 39}, "structure": {"cell": {"a": 7.497, "c": 3.3}, "sites": [["Y", "1a", 0, 0, 0], ["Zr", "2c", "1/3", "2/3", 0], ["Zn", "6k", 0.338, 0, 0.5]], "relaxed_in": "r²SCAN", "before_relaxation": {"source": "a calculated one from the Alexandria database", "space_group": "P6/mmm", "cell": {"a": 7.599, "c": 3.289}, "sites": [["Y", "1a", 0, 0, 0], ["Zr", "2c", "1/3", "2/3", 0], ["Zn", "6k", 0.3379, 0, 0.5]]}}, "notes_on_the_results": {"notes": ["No lower state came from starting with parallel or opposed spins."]}, "run_times": {"relaxation_and_ground_state": ["The learned potential PET-MAD, first guess at the structure, which DFT may not use (9 atoms): 10 s on 4 vCPUs (AMD EPYC).", "r²SCAN single point, 11 runs: from 7 s (9 atoms, 275 k-points, light settings) to 35 s (18 atoms, 150 k-points, spin-polarised, light settings) on 4 vCPUs (AMD EPYC), summing to 2.9 min.", "r²SCAN single point (18 atoms, 198 k-points, spin-polarised, light settings): 20 s on 16 vCPUs (AMD EPYC).", "r²SCAN relaxation (9 atoms, 275 k-points, 5 steps): 13 s on 4 vCPUs (AMD EPYC).", "r²SCAN single point with band energies (9 atoms, 324 k-points, bands at 144 k-points): 9 s on 16 vCPUs (AMD EPYC).", "Together these used 21 vCPU-minutes."]}}